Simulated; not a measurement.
{"step": "Ti(CH3CH(CH2)CH3)CpCl2* + H* → TiCpCl2* + CH3CH(CH3)CH3*", "abbreviations": {"CH3CH(CH2)CH3": "isobutyl, C4H9", "Cp": "cyclopentadienyl, C5H5"}, "face": "Al₃Ti(110)", "about": "Part of a network of reactions for the thermal atomic layer deposition of Al3Ti on itself. The slab was cut from the crystal at rev-vdW-DF2's lattice (a = 3.833, c = 8.610 Å), and is 8.1 Å thick, with its lowest 57% of atoms held and Al outermost. In rev-vdW-DF2 it had the lowest surface energy of 23 endings of 9 low-index faces that aren't polar, each in its smallest cell, at chemical potentials midway between those of the film's equilibria with its two neighbouring solids. In rev-vdW-DF2's tests of this slab with Cl, CO and an adatom, a finer k-mesh than the energies' moved an energy of adsorption by up to 0.03 eV (1.9%), a wider cell (where the site was the same) by 0.007 eV (0.5%), and more held layers by 0.07 eV (4.5%), where the percentages are of those energies' mean size.", "method": "Plane-wave PAW DFT in our DFT code. rev-vdW-DF2 made the structures and vibrations, from starts that learned potentials proposed, and r²SCAN+rVV10, optB88-vdW and RPBE are single points on those structures. optB88-vdW is close kin to rev-vdW-DF2, so their agreement shows little, and RPBE has no dispersion, so it binds large fragments too weakly. A star marks what is adsorbed. Each fragment is alone in its cell on a clean face, where a film that grows is crowded and rough. Energies are electronic, with no zero-point energy unless they say so. The slab is Al88Ti24, with its lowest 64 atoms held, in a cell of 1.87 nm² by 27.5 Å, with a dipole correction. Its k-mesh is 2×2 shifted for structures and 2×2 shifted for energies, which are extrapolated from a Gaussian smearing of 0.2 eV. Each energy had a search for lower electronic states. rev-vdW-DF2's also tested for a magnet, and the other methods have spin only where it found one. Wavenumbers are with the slab held still, so by the reduced mass the stretch of a bond to one of its atoms is too low, by up to about half where that atom is much the lighter. Reactants and products are each at their lowest found, and apart, from runs that aren't among those timed here. Atoms count as bonded within 1.22 times the sum of their covalent radii plus 0.1 Å, and hollows of different stacking aren't told apart.", "search": "The learned potential PET-MAD began 18 scans and 40 guesses with the bonds half made, and refined the lowest, which it also tried at 24 other places. Another learned potential climbed from 32 copies of the lowest tops. DFT tried 4 of the lowest paths, and a lower one may exist. Moves between sites and conformers are taken to be faster than the step. One calculator jumped between all these structures, which is the likely cause of any warning on its trajectory's energy.", "known_errors": ["Against 15 barriers of small molecules on Ru, Rh, Ir and NiAl, derived from measurements (three are those of functionals that match molecular beams, one of them RPBE), the mean absolute error was 0.41 eV (46% of the mean size) in rev-vdW-DF2, 0.50 (55%) in r²SCAN+rVV10, 0.35 (39%) in optB88-vdW and 0.16 (18%) in RPBE. On average rev-vdW-DF2 put the 7 from the gas 0.56 eV (77%) too low, the 5 splittings on the surface 0.29 eV (31%) too low and the 3 recombinations 0.28 eV (22%) too high. In rev-vdW-DF2, 29 differences between them of over 0.2 eV (0.87 on average) were 58% off, and 86% had the right sign. So rev-vdW-DF2 missed our pass mark (0.2 eV and 25%, with differences under 50% off and 85% right in sign). RPBE met it. Trends between faces are barely tested. No measured case had a halogen, a precursor or a large ligand, or was on Mo or a silicide.", "In all 26 whole reactions that were checked against tabulated enthalpies (of metal halides, carbonyls and RuO₄), all four methods put the way from the gaseous precursor to the film too far uphill, by a mean 1.6 to 1.9 eV a molecule (47% to 57% of the mean size). Their spread doesn't show this error, and how it's shared among the steps is unknown.", "A random 162 steps were searched again on PET-MAD alone, about three times as hard and from another seed. In rev-vdW-DF2 its top was over 0.1 eV lower (about 14% of a typical barrier) in 24, and that much higher in 11. Only 10 of the lower ones were converged saddles that lead to the products, and those were at most 0.5 eV lower.", "As a test of the program alone, VASP made r²SCAN+rVV10 single points on the same structures for 1099 steps of smaller fragments without spin. Its barriers differed from our DFT code's by a mean 0.004 eV (0.6% of their mean size), and by at most 0.03."], "outcome": "The top is a saddle that was converged on DFT's forces, with a negative curvature along its mode. DFT relaxations from its two sides gave the structures before and after it. Those could stop at 0.05 eV/Å, so either may be a shelf and no true minimum.", "top_above_the_reactants_eV": {"r²SCAN+rVV10": 0.78, "optB88-vdW": 0.7, "RPBE": 0.41}, "reaction_energy_eV": {"rev-vdW-DF2": -1.37, "r²SCAN+rVV10": -1.61, "optB88-vdW": -1.38, "RPBE": -2.11, "range": "0.74 eV, 46% of their mean size (0.24 eV without RPBE)", "signs": "agree"}, "rates": {"about": "By transition-state theory, at kT/h over the highest in free energy of the top and the two sides, with no tunnelling, diffusion or count of equivalent paths. Where two fragments meet, a constant is per site, and is to be multiplied by both coverages. The adsorbate's atoms vibrate harmonically on a rigid slab, with imaginary modes and those under 50 cm⁻¹ raised to that, which understates the entropy of what is loosely bound.", "°C": [200, 300, 400], "forward": {"rev-vdW-DF2_zero_point_change_to_the_top_eV": 0.06, "rev-vdW-DF2_prefactor_over_the_top_at_300_°C_per_s": "1.5e+13", "log10_rate_constant_per_s": {"rev-vdW-DF2": [4.7, 6.2, 7.2], "r²SCAN+rVV10": [4.2, 5.8, 6.9], "optB88-vdW": [5.1, 6.5, 7.5], "RPBE": [8.2, 9.1, 9.7], "range": [4.0, 3.3, 2.8], "range_without_RPBE": [0.9, 0.7, 0.6]}}, "backward": {"rev-vdW-DF2_zero_point_change_to_the_top_eV": -0.14, "rev-vdW-DF2_prefactor_over_the_top_at_300_°C_per_s": "2.0e+11", "log10_rate_constant_per_s": {"rev-vdW-DF2": [-9.7, -6.0, -3.4], "r²SCAN+rVV10": [-12.7, -8.5, -5.5], "optB88-vdW": [-9.5, -5.8, -3.3], "RPBE": [-14.0, -9.6, -6.5], "range": [4.5, 3.8, 3.2], "range_without_RPBE": [3.2, 2.7, 2.2]}}}, "in_rev-vdW-DF2": {"apart": {"Ti(CH3CH(CH2)CH3)CpCl2*": "Ti to 4 Al and 1 Ti; C to 1 Al (×4); Cl to 1 Al (×2)", "H*": "H to 2 Al and 1 Ti", "TiCpCl2*": "Ti to 4 Al and 1 Ti; Cl to 1 Al (×2)", "CH3CH(CH3)CH3*": "no bond to the slab"}, "along_the_path": {"before": {"eV_against_the_top_on_the_structures_mesh": -0.34, "parting_Ti1–C2_Å": 2.19, "forming_C2–H27_Å": 2.36, "bonded": "Ti to 1 Al; Cl to 1 Al (×2); H to 1 Al"}, "top": {"eV_against_the_top_on_the_structures_mesh": 0.0, "parting_Ti1–C2_Å": 2.35, "forming_C2–H27_Å": 1.58, "bonded": "Ti to 2 Al; Cl to 1 Al (×2); H to 1 Al"}, "after": {"eV_against_the_top_on_the_structures_mesh": -2.08, "parting_Ti1–C2_Å": 6.49, "forming_C2–H27_Å": 1.1, "bonded": "Ti to 4 Al and 1 Ti; Cl to 1 Al (×2)"}}, "at_the_top": {"bonds_to_the_slab_Å": {"Ti1–Al(s)": [2.92, 3.09], "Cl25–Al(s)": [2.33], "Cl26–Al(s)": [2.37], "H27–Al(s)": [1.96]}, "own_bonds_Å": {"Ti1–C2": 2.35, "C2–C5": 1.53, "C5–C7": 1.53, "C5–C11": 1.53, "Ti1–C15": 2.42, "Ti1–C17": 2.4, "C15–C17": 1.42, "Ti1–C19": 2.41, "C17–C19": 1.41, "Ti1–C21": 2.43, "C19–C21": 1.42, "Ti1–C23": 2.44, "C15–C23": 1.42, "C21–C23": 1.42, "Ti1–Cl25": 2.61, "Ti1–Cl26": 2.52, "Ti1–H27": 1.8}, "bader_charge_e": -1.21, "bader_charges_e": {"Ti1": 1.5, "C2": -0.24, "C5": 0.08, "C7": 0.01, "C11": 0.03, "C15": -0.15, "C17": -0.12, "C19": -0.13, "C21": -0.12, "C23": -0.16, "Cl25": -0.81, "Cl26": -0.78}, "work_function_eV": {"clean": 4.31, "with_it": 4.11}, "largest_move_of_a_slab_atom_Å": 0.26, "wavenumbers_cm-1": "901i 22 37 43 64 70 72 82 96 135 137 144 167 185 190 216 219 237 241 251 284 305 307 340 394 405 521 586 589 592 780 803 805 813 828 831 887 892 907 920 936 942 998 1005 1014 1036 1052 1057 1123 1132 1153 1181 1249 1280 1293 1344 1361 1365 1369 1384 1423 1424 1432 1437 1445 1448 1595 2746 2913 2927 2945 2980 2984 2990 3000 3013 3095 3110 3135 3149 3161", "structure_Å": "Ti1 0.00 0.00 2.38; C2 -0.80 1.81 3.65; H3 0.12 1.99 4.23; H4 -1.46 1.14 4.23; C5 -1.52 3.14 3.40; H6 -2.15 3.02 2.48; C7 -0.52 4.27 3.17; H8 0.06 4.45 4.08; H9 -1.03 5.21 2.90; H10 0.18 4.03 2.36; C11 -2.48 3.48 4.54; H12 -3.01 4.43 4.35; H13 -3.24 2.69 4.68; H14 -1.93 3.59 5.49; C15 -0.22 -2.27 3.18; H16 -0.94 -2.96 2.73; C17 -0.48 -1.40 4.27; H18 -1.44 -1.28 4.77; C19 0.71 -0.70 4.57; H20 0.83 0.05 5.34; C21 1.71 -1.15 3.67; H22 2.74 -0.81 3.64; C23 1.14 -2.12 2.81; H24 1.66 -2.65 2.02; Cl25 -2.58 -0.35 2.25; Cl26 2.10 1.39 2.22; H27 -0.57 1.69 2.09; Al(s) 2.07 0.32 0.11; Al(s) -0.25 1.91 0.18; Al(s) -2.72 -1.27 0.12"}}, "notes": ["Whatever has over nine atoms other than H is in a wider cell than the rest. Each energy is taken against its own cell's clean slab."], "doubts": ["Some of these results are doubtful; see the notes after them."], "notes_on_the_results": {"doubts": ["Ti(CH3CH(CH2)CH3)CpCl2* has a ring that lies on the slab, and holds its Ti by only one carbon, so it's well on the way to splitting.", "TiCpCl2* has a moment in r²SCAN+rVV10 that differs from rev-vdW-DF2's by over 2 μB, so that energy may include the slab's own magnetism."]}, "run_times": ["a search for a fragment's poses with the learned potential PET-MAD (138 atoms): 1,502 s on 16 vCPUs (AMD EPYC).", "a search for a step's saddles with the learned potential PET-MAD (139 atoms): 3,508 s on 16 vCPUs (Intel Xeon).", "rev-vdW-DF2 search for a saddle and its ends in our DFT code, with the learned potential PET-MAD choosing the steps, 2 runs (139 atoms): 1,772 to 4,376 s each on 16 vCPUs (AMD EPYC, Intel Xeon).", "rev-vdW-DF2 relaxation of a slab in our DFT code (112 atoms): 39 s on 16 vCPUs (AMD EPYC).", "rev-vdW-DF2 single point on a slab in our DFT code, with a search for lower electronic states, 3 runs (112 to 139 atoms): 21 to 200 s each on 16 vCPUs (AMD EPYC).", "r²SCAN+rVV10 single point on a slab in our DFT code, with a search for lower electronic states, 2 runs (112 to 139 atoms): 121 to 350 s each on 16 vCPUs (AMD EPYC, Intel Xeon).", "optB88-vdW single point on a slab in our DFT code, with a search for lower electronic states, 2 runs (112 to 139 atoms): 41 to 43 s each on 16 vCPUs (AMD EPYC).", "RPBE single point on a slab in our DFT code, with a search for lower electronic states, 2 runs (112 to 139 atoms): 27 to 42 s each on 16 vCPUs (AMD EPYC, Intel Xeon).", "searches for saddles and their ends with a learned potential, and not DFT (139 atoms): 25 s on one shared H100.", "rev-vdW-DF2 force constants of an adsorbate by finite differences in our DFT code, 5 runs (139 atoms): 658 to 1,110 s each on 16 vCPUs (AMD EPYC, Intel Xeon)."]}